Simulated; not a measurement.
{"formula": "NbMnSi", "space_group": "P4/nmm", "property": "orbital make-up of the electronic states", "method": {"name": "r²SCAN, with Löwdin's projections of the states", "program": "our DFT code", "known_error": "In our tests on 61 crystals, our DFT code and VASP agreed within 0.05 eV on a centre and 1 point on a share nine times in ten, but another choice of orbitals often changes a share by 10 to 60% of itself, and typically moves a centre by 0.1 eV, or by 0.3 for an early metal's d and 0.7 for a metal's p."}, "notes": ["Our DFT code projects the states on free atoms' orbitals, made orthogonal by Löwdin's method, and our own script averages over energy, so counts and shares are approximate.", "A shell's centre is the mean energy of the middle 80% of its filled states, over all its element's atoms, and its marks are the means around their 10% and 90% points. Its count includes its share of the bonds, so a formally empty shell has one too.", "Energies are from the Fermi level, and states are counted down to −12 eV, or −17 for Nb 4d and Si 3p. A shell may have gaps between its marks, so its centre is a mean and needn't be a level. Weight in a distant band can pull a mark far out, and the centre too.", "Densities of states are of both spins, and are converged to about 5%, except beside narrow peaks and in dips. Those at the Fermi level are averaged over about 0.1 eV, so beside a steep edge they take in its tail.", "The rest of the states lies in shells that aren't named, such as most elements' outer s, or in no orbital, as between the atoms. Most metals' empty p shells aren't projected on, so their neighbours' counts and shares take in part of that weight.", "The remaining notes are on the crystal's structure and ground state.", "r²SCAN can give a metal moments that are too large, or that the real one lacks, and can choose the wrong order."], "caution": "The crystal's structure or ground state is in some doubt; see the notes after the results.", "values": {"filled_shells": {"Nb 4d": {"electrons_per_atom": 4.4, "centre_eV": -2.56, "lower_mark_eV": -6.0, "upper_mark_eV": -0.7}, "Mn 3d": {"electrons_per_atom": 5.9, "centre_eV": -2.12, "lower_mark_eV": -4.4, "upper_mark_eV": -0.7}, "Si 3p": {"electrons_per_atom": 3.0, "centre_eV": -3.76, "lower_mark_eV": -5.6, "upper_mark_eV": -1.6}}, "states_at_the_fermi_level_per_eV_per_atom": 0.49, "mean_states_per_eV_per_atom_in_ranges_from_the_fermi_level": {"−1.5 to 0 eV": 0.85, "−0.3 to 0 eV": 0.45, "0 to 0.3 eV": 0.5, "0 to 1.5 eV": 0.56}, "shares_at_the_fermi_level_percent": {"Nb 4d": 50, "Mn 3d": 37, "Si 3p": 5, "the rest": 8}, "states_at_the_fermi_level_per_eV_per_atom_of_its_element": {"Nb 4d": 0.74, "Mn 3d": 0.54, "Si 3p": 0.08}}, "structure": {"origin_choice": 2, "cell": {"a": 3.569, "c": 6.68}, "sites": [["Nb", "2c", 0.25, 0.25, 0.3554], ["Mn", "2a", 0.75, 0.25, 0], ["Si", "2c", 0.25, 0.25, 0.757]], "relaxed_in": "r²SCAN", "starting_structure": "a calculated one from the Alexandria database"}, "ground_state": {"method": "r²SCAN", "program": "our DFT code", "energy_above_hull_meV_per_atom": 43, "magnetic_order": "ferromagnetic"}, "notes_on_the_results": {"notes": ["Within 1.5 eV of the Fermi level the density of states, per eV and atom and averaged over about 0.1 eV, is highest (1.42) at −1.00 eV. It stays above half of that from −2.53 to −0.58 eV, which reaches beyond those 1.5 eV. Within 1.5 eV of the Fermi level it is lowest (0.41) at −0.25 eV.", "The remaining notes are on the crystal's structure and ground state.", "The crystal lies 43 meV per atom above another structure of this formula, one built by analogy with a form of NbFeSi, in space group Pnma.", "Another structure of this formula, a measured one (COD 1008919) in space group P-62m, lies 32 meV per atom below the crystal."]}, "run_times": {"this_property": ["Our DFT code, r²SCAN single point with density of states (6 atoms, 600 k-points, 3,240-point k-mesh for the density of states, spin-polarised): 32 s on 16 vCPUs (Intel Xeon)."]}}